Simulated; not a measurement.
{"formula": "Sc6MgZr3", "space_group": "P2_1/m", "property": "orbital make-up of the electronic states", "method": {"name": "r²SCAN, with Löwdin's projections of the states", "program": "our DFT code", "known_error": "In our tests on 61 crystals, our DFT code and VASP agreed within 0.05 eV on a centre and 1 point on a share nine times in ten, but another choice of orbitals often changes a share by 10 to 60% of itself, and typically moves a centre by 0.1 eV, or by 0.3 for an early metal's d and 0.7 for a metal's p."}, "notes": ["Our DFT code projects the states on free atoms' orbitals, made orthogonal by Löwdin's method, and our own script averages over energy, so counts and shares are approximate.", "A shell's centre is the mean energy of the middle 80% of its filled states, over all its element's atoms, and its marks are the means around their 10% and 90% points. Its count includes its share of the bonds, so a formally empty shell has one too.", "Energies are from the Fermi level, and states are counted down to −17 eV. A shell may have gaps between its marks, so its centre is a mean and needn't be a level. Weight in a distant band can pull a mark far out, and the centre too.", "Densities of states are of both spins, and are converged to about 5%, except beside narrow peaks and in dips. Those at the Fermi level are averaged over about 0.1 eV, so beside a steep edge they take in its tail.", "The rest of the states lies in shells that aren't named, such as most elements' outer s, or in no orbital, as between the atoms. Most metals' empty p shells aren't projected on, so their neighbours' counts and shares take in part of that weight.", "The d shell of Sc is wide enough to take in part of the neighbours' states, so its weight in the filled states and at the Fermi level can be too high."], "caution": "The crystal's structure or ground state is in some doubt; see the notes after the results.", "values": {"filled_shells": {"Sc 3d": {"electrons_per_atom": 1.8, "centre_eV": -0.87, "lower_mark_eV": -2.1, "upper_mark_eV": -0.2}, "Zr 4d": {"electrons_per_atom": 3.3, "centre_eV": -1.07, "lower_mark_eV": -2.2, "upper_mark_eV": -0.2}}, "states_at_the_fermi_level_per_eV_per_atom": 1.01, "mean_states_per_eV_per_atom_in_ranges_from_the_fermi_level": {"−1.5 to 0 eV": 1.22, "−0.3 to 0 eV": 1.44, "0 to 0.3 eV": 0.87, "0 to 1.5 eV": 1.2}, "shares_at_the_fermi_level_percent": {"Sc 3d": 55, "Zr 4d": 28, "the rest": 18}, "states_at_the_fermi_level_per_eV_per_atom_of_its_element": {"Sc 3d": 0.92, "Zr 4d": 0.93}}, "structure": {"cell": {"a": 10.28, "b": 3.202, "c": 15.405, "beta": 108.3}, "sites": [["Sc", "2e", 0.0371, 0.25, 0.0991], ["Sc", "2e", 0.1459, 0.25, 0.7987], ["Sc", "2e", 0.4277, 0.25, 0.3913], ["Sc", "2e", 0.5583, 0.25, 0.1004], ["Sc", "2e", 0.6677, 0.25, 0.8175], ["Sc", "2e", 0.7508, 0.25, 0.5006], ["Mg", "2e", 0.3498, 0.25, 0.6914], ["Zr", "2e", 0.2533, 0.25, 0.996], ["Zr", "2e", 0.8539, 0.25, 0.6996], ["Zr", "2e", 0.9723, 0.25, 0.4012]], "relaxed_in": "r²SCAN", "starting_structure": "a calculated one from the Alexandria database"}, "ground_state": {"method": "r²SCAN", "program": "our DFT code", "energy_above_hull_meV_per_atom": 46, "magnetic_order": "ferromagnetic", "kind_of_order_is_decided_in_this_method": false}, "notes_on_the_results": {"notes": ["Within 1.5 eV of the Fermi level the density of states, per eV and atom and averaged over about 0.1 eV, is highest (1.71) at −0.30 eV. It stays above half of that from −1.68 to +0.18 eV, which reaches beyond those 1.5 eV. Within 1.5 eV of the Fermi level it is lowest (0.85) at +0.20 eV.", "The remaining notes are on the crystal's structure and ground state.", "The magnetic order is undecided, since the lowest states are too close to rank with confidence. DFT often gives a metal weak moments that the real one lacks, so this one's may not be real."]}, "run_times": {"this_property": ["Our DFT code, r²SCAN single point with density of states (20 atoms, 132 k-points, 700-point k-mesh for the density of states, spin-polarised): 7.5 min on 16 vCPUs (Intel Xeon)."]}}